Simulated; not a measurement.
{"formula": "RbO3", "space_group": "P2_1/c", "property": "lattice thermal conductivity", "of": {"temperature_K": 600}, "method": {"name": "the phonons' Boltzmann equation with three-phonon, four-phonon and isotope scattering but none by spins, and wave-like tunnelling between branches, on forces from r²SCAN", "program": "The DFT code, phono3py 4.13 and FourPhonon 1.3, with our own scripts for the force constants", "known_error": "In our tests near 300 K, some in PBEsol, crystals that were too anharmonic for this method or had imaginary modes came out at 0.3 to 4 times the measured value."}, "notes": ["The forces are those of the antiferromagnetic state that was calculated, at 0 K. Heat that the spins carry is left out, and so is their scattering of phonons. That scattering would lower the lattice's part, above all where the spins are disordered. In our test at 300 K, MnF₂, MnO and MnTe, and NiO and Fe₂O₃ with a U, came out at 0.7 to 1.4 times their measured conductivities, but Cr₂O₃ at 3.4 times.", "An element's sites are numbered in the order in which the structure lists them.", "Wavevectors q are in the reciprocal axes of the conventional cell.", "The remaining notes are on the crystal's structure and ground state.", "r²SCAN can choose the wrong magnetic order, or give one to a crystal that really has none."], "caution": "Some of these results are doubtful; see the notes after them.", "values": {"conductivity_W_per_m_K": null}, "structure": {"cell": {"a": 6.426, "b": 5.964, "c": 8.756, "beta": 122.49}, "sites": [["Rb", "4e", 0.2267, 0.2443, 0.0851], ["O", "4e", 0.0955, 0.5627, 0.7901], ["O", "4e", 0.2828, 0.7057, 0.8885], ["O", "4e", 0.3201, 0.7493, 0.5525]], "relaxed_in": "r²SCAN", "starting_structure": "a calculated one from the Materials Project"}, "ground_state": {"method": "r²SCAN", "program": "dft", "energy_above_hull_meV_per_atom": 42, "magnetic_order": "antiferromagnetic"}, "notes_on_the_results": {"notes": ["The conductivity isn't settled, since in displacements as large as thermal motion's at 600 K the cubic forces are 31.1% of the harmonic ones, and we trust force constants of the lattice at rest only up to 30%. The fitted force constants give no imaginary phonon.", "Its phonons' widths are on average 89.4% of their frequencies, counting none as over 100%, where we trust this perturbation theory only up to 8%. Without four-phonon scattering, whose calculated rates are unsure once they are so high, the mean width would be 16.6%. The solution itself came to 1.17 W/(m K), as a mean over directions. That and the figures below may be far off, and count as no values. In our tests, crystals that were too anharmonic mostly came out at 0.4 to 0.9 times their measured conductivities, but CuI at 4 times. The force constants were fitted to the forces in 86 randomly displaced supercells, with Born charges found by perturbation theory with PBEsol, on the crystal as relaxed in that.", "By direction, the solution came to 0.70 W/(m K) along a, 0.80 along b and 1.69 along c, and its principal values are 0.69, 0.80 and 2.01. The lowest lies 3° from a.", "The heat capacity is 2.16 MJ/(m³ K). In displacements as large as classical thermal motion's, the cubic forces are 31% of the harmonic ones. The strongest bonds set that figure, which says little of a loosely held atom. Over all the modes, most of which carry little heat, the phonons' widths are on average 89.4% of their frequencies, and would be 16.6% without four-phonon scattering. Four-phonon collisions make 71% of the scattering of those that carry the heat.", "Half of the heat is carried by phonons below 27 cm⁻¹, and nine tenths below 58, in a spectrum that reaches 1083 and whose widest gap runs from 209 to 634. Half is carried by free paths of over 1.0 nm, in modes that hold 0.40% of the heat capacity. Half is carried by phonons that are faster than 1.7 km/s, and half by those that live longer than 0.59 ps. These medians follow whichever modes still carry the heat, so more scattering can raise them. Those figures are of the mean over directions. In the worst one, half of the heat is carried by modes that hold 0.21% of the heat capacity, and the carriers' velocities have a median component that way of 1.2 km/s, and their lifetimes a median of 0.67 ps. In the best, those are 0.21%, 1.4 km/s and 0.52 ps.", "By frequency, 34% of the heat is carried below 20 cm⁻¹, and from there, in steps of 10 cm⁻¹, the shares are 25, 19, 9, 4, 4 and 2%, with 4% above 80. By branch, counted from the lowest at each wavevector, the first 6 carry 25, 38, 23, 2, 2 and 1%, and the other 42 together 9%.", "These are the 8 modes with the largest shares of the heat on this mesh of 405 wavevectors, each with its number of equivalent wavevectors, its frequency, speed and lifetime, and their joint share: branch 2 at q = (0, 1/9, 0), ×2, 12 cm⁻¹, 1.9 km/s, 4.6 ps, 4.8%; branch 2 at q = (1/9, 0, 0), ×2, 13 cm⁻¹, 1.9 km/s, 3.9 ps, 4.6%; branch 3 at q = (1/9, 1/9, 0), ×4, 29 cm⁻¹, 3.1 km/s, 0.77 ps, 4.3%; branch 1 at q = (1/9, 0, 0), ×2, 11 cm⁻¹, 1.6 km/s, 3.6 ps, 3.1%; branch 3 at q = (0, 0, 1/5), ×2, 34 cm⁻¹, 3.5 km/s, 0.65 ps, 2.9%; branch 3 at q = (0, 1/9, 0), ×2, 17 cm⁻¹, 2.8 km/s, 1.2 ps, 2.9%; branch 2 at q = (1/9, 1/9, 0), ×4, 17 cm⁻¹, 1.8 km/s, 1.5 ps, 2.7%; branch 3 at q = (1/9, 0, 0), ×2, 23 cm⁻¹, 3.4 km/s, 0.68 ps, 2.6%. The modes nearest Γ also stand for the longer waves that the mesh misses, so their shares, and those of the lowest frequencies, depend on the mesh. The four-phonon rates are sampled at random, so the lifetime and share of a mode that is scattered mostly that way can be far off.", "It would be 14% higher without four-phonon scattering, the same with one isotope of each element, and the same by relaxation times, which treat every collision as resisting the flow. Tunnelling between modes gives 97% of it, or 1.1 W/(m K), which is left out of the shares of the heat above. In grains of 100 nm, whose walls scatter every phonon, it is 1.17 W/(m K), or 100% as much. That includes 1.1 W/(m K) of tunnelling, which was calculated again with the walls' scattering added to the modes' widths. Of the heat in those grains, tunnelling aside, half is carried below 28 cm⁻¹ and nine tenths below 59, and the lowest three branches carry 85%. With tunnelling, the conductivity within such a grain is 0.70 W/(m K) along a, 0.80 along b and 1.69 along c. Tunnelling isn't calculated again for the mean values without four-phonon scattering and with one isotope of each element, but is held at 1.1 W/(m K).", "By the fitted force constants, the lowest optical mode at Γ is 44 cm⁻¹, with 53% of its kinetic energy on Rb and 47% on O (19% on O1 and 19% on O2); and the lowest mode of the waves that double the cell, at q = (1/2, 0, 0), is 35 cm⁻¹, with 79% of its kinetic energy on Rb and 21% on O (11% on O3). Under 40 cm⁻¹ the fit can be off by tens of cm⁻¹, and can hide a weak instability. A mode can be low because its atoms are heavy, so these shares needn't show which atom is held most loosely.", "At 600 K its phonons are strongly damped. Heat then also shifts their frequencies, which is left out, and can change the value by a third or more. The widths and the four-phonon share may be too high, and the conductivity too low, since the crystal has stiff bonds, with phonons up to 1083 cm⁻¹, and where such bonds swing, as in a molecular ion, this method can overstate four-phonon scattering.", "A separate calculation of its harmonic spectrum, by frozen waves, found no imaginary mode at its own wavevectors.", "The remaining notes are on the crystal's structure and ground state.", "Where a spin is spread over several atoms, as here, the gap in r²SCAN was typically about half of HSE06's in our tests."]}, "run_times": {"this_property": ["Drawing of randomly displaced supercells: 2 s on 4 vCPUs (AMD EPYC).", "r²SCAN single point, 90 runs (spin-polarised): from 9 s (48 atoms, 2×2×2 k-mesh) to 49 s (80 atoms, 18 k-points) on 16 vCPUs (AMD EPYC), summing to 30 min.", "PBEsol single point (16 atoms, 36 k-points, spin-polarised): 16 s on 4 vCPUs (AMD EPYC).", "PBEsol single point (16 atoms, 150 k-points, spin-polarised): 13 s on 16 vCPUs (AMD EPYC).", "PBEsol relaxation (16 atoms, 60 k-points, spin-polarised, 7 steps): 16 s on 16 vCPUs (AMD EPYC).", "PBEsol single point with band energies, 2 runs (16 atoms, 150 k-points, spin-polarised): 14 s (bands at 30 k-points) and 30 s (bands at 162 k-points) on 16 vCPUs (AMD EPYC).", "PBEsol DFPT permittivity and Born charges with their ground state (16 atoms, 90 k-points, further k-points of its own for the field's response, spin-polarised): 38 s on 16 vCPUs (AMD EPYC).", "phono3py and FourPhonon, phonon Boltzmann transport with three-phonon scattering and randomly sampled four-phonon processes, after a fit of force constants to given forces (16 atoms, 405 three-phonon q-points): 5.0 min on 16 vCPUs (AMD EPYC).", "Together these used 9.8 vCPU-hours."]}}